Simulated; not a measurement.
{"formula": "PdSe", "space_group": "R3m", "property": "Bader charges", "method": {"name": "r²SCAN, with Bader's analysis of the density", "program": "our DFT code", "known_error": "In our tests on over 100 crystals, our DFT code's and VASP's mean charges of an element differed by 0.01 e in the median, and by about 0.3 e at most, in perchlorates, where our DFT code's match a calculation with all the electrons."}, "notes": ["A Bader charge is not an oxidation state: in a salt it's usually smaller, and in an alloy it also counts how the atoms share the space.", "Our own script averages the atoms' charges, and gives any maximum of the density on a bond between two like atoms of a non-metal or metalloid to those atoms.", "Electrons between the atoms, as in an electride, count as an atom's unless the density has a maximum there."], "caution": "The crystal's structure or ground state is in some doubt; see the notes after the results.", "structure": {"cell": {"a": 10.725, "c": 3.472}, "sites": [["Pd", "9b", 0.0864, 0.9136, 0], ["Se", "9b", 0.2203, 0.7797, 0.1522]], "relaxed_in": "r²SCAN", "starting_structure": "a calculated one from the Open Quantum Materials Database"}, "values": {"mean_charges_e": {"Pd": 0.2, "Se": -0.2}, "mean_basin_volumes_Å3": {"Pd": 16.8, "Se": 21.7}}, "ground_state": {"method": "r²SCAN", "program": "our DFT code", "energy_above_hull_meV_per_atom": 60, "magnetic_order": "none"}, "notes_on_the_results": {"notes": ["The remaining notes are on the crystal's structure and ground state.", "The crystal lies 60 meV per atom above another structure of this formula, a measured one (COD 8101145) in space group P4_2/mbc."]}, "run_times": {"this_property": ["Our DFT code, r²SCAN single point with Bader charges (6 atoms, 896 k-points): 30 s on 4 vCPUs (AMD EPYC)."]}}